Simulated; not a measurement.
{"formula": "CaFeTi2O6", "space_group": "P4_2/nmc", "property": "surface energy and band edges", "of": {"face": "(1 0 1)", "terminations": ["2 O, with 2 O at 0.19 Å and O at 0.65 Å beneath it as cut", "4 O, with O at 0.42 Å beneath it as cut"]}, "method": {"name": "r²SCAN+U (U = 2.5 eV on Fe and 1.4 eV on Ti) on a slab", "program": "dft"}, "notes": ["Those differ slightly, which adds to the error of any difference between the runs, and can by itself fail a check.", "The slab's two sides differ, so its energy and stress are their means, and any pair of numbers is in the order of the terminations.", "In the slab, the orbitals that have a U started from the crystal's own filling. The free atoms were slightly shaken. The outer ions' other fillings weren't searched, and one may lie lower.", "The slab is bare and stoichiometric. A learned potential (PET-OMat) chose its cut and starting positions, from which r²SCAN+U relaxed it, with its middle held.", "The remaining notes are on the crystal's structure and ground state.", "In our tests on oxides, the gap in r²SCAN with a U missed measured ones by 0.5 eV on average, and was about as often too wide as too narrow.", "r²SCAN+U can choose the wrong magnetic order, or give one to a crystal that really has none."], "caution": "Some of these results are doubtful; see the notes after them.", "values": {"mean_surface_energy_J_per_m2": null, "ionisation_energy_eV": null, "electron_affinity_eV": null}, "structure": {"origin_choice": 2, "cell": {"a": 7.495, "c": 7.582}, "sites": [["Ca", "4d", 0.25, 0.25, 0.2227], ["Fe", "2a", 0.75, 0.25, 0.75], ["Fe", "2b", 0.75, 0.25, 0.25], ["Ti", "8e", 0, 0, 0], ["O", "8f", 0.0569, 0.9431, 0.25], ["O", "8g", 0.25, 0.0561, 0.9636], ["O", "8g", 0.25, 0.5418, 0.5726]], "relaxed_in": "r²SCAN+U (U = 2.5 eV on Fe and 1.4 eV on Ti)", "starting_structure": "a calculated one from the Materials Project", "slab": {"atoms": 80, "thickness_A": 10.7, "surface_cell": {"a": 7.49, "b": 10.66, "gamma": 90.0}}}, "ground_state": {"method": "r²SCAN+U", "program": "dft", "energy_above_hull_meV_per_atom": 11, "magnetic_order": "ferromagnetic", "kind_of_order_is_decided_in_this_method": false}, "notes_on_the_results": {"notes": ["The slab, or the cell that it's set against, may not have kept the crystal's state of spins and orbitals. So its figures are unreliable, and none is given as a value.", "The cut breaks 11.3 Ca–O (2.33 to 2.73 Å), 10.0 Ti–O (1.94 to 1.99 Å) and 1.3 Fe–O (2.06 Å) bonds per nm², besides 1.3 Fe–O (2.81 Å) contacts, for the two new faces together.", "The remaining notes are on the crystal's structure and ground state.", "The magnetic order is undecided, since the lowest states are too close to rank with confidence.", "The gap depends on the order: in r²SCAN+U and on the same k-points, another state, with opposed spins and no net moment, has a gap that is 0.10 eV wider."], "on_the_method": {"known_error": "None applies, since it gives no value."}}, "run_times": {"this_property": ["The learned potential PET-OMat, first guess at the structure, which DFT may not use (40 atoms): 9 s on 4 vCPUs (AMD EPYC).", "The learned potential PET-OMat, screening and relaxations of candidate slabs, 5 runs: from 2.5 min (at most 96 atoms, 1 face) to 13 min (at most 200 atoms, 8 faces) on 16 vCPUs (AMD EPYC), summing to 26 min.", "r²SCAN+U single point, 10 runs (spin-polarised): from 12 s (40 atoms, 36 k-points) to 18 min (120 atoms, 9 k-points, cell with vacuum) on 16 vCPUs, summing to 46 min.", "r²SCAN+U single point, 2 runs (40 atoms, 30 k-points, spin-polarised): 74 to 81 s each on 4 vCPUs (Intel Xeon).", "r²SCAN+U relaxation in a fixed cell, 6 runs (spin-polarised): from 2.1 min (40 atoms, 36 k-points, 5 steps) to 18 min (120 atoms, 9 k-points, cell with vacuum, 9 steps) on 16 vCPUs, summing to 60 min.", "r²SCAN+U single point, 2 runs (120 atoms, spin-polarised, cell with vacuum): 16 min (6 k-points) and 30 min (9 k-points) on 16 vCPUs.", "r²SCAN+U single point (120 atoms, 64 k-points, spin-polarised, cell with vacuum): 1.7 h on 32 vCPUs (Intel Xeon).", "r²SCAN+U single point with band energies (120 atoms, 9 k-points, bands at 20 k-points, spin-polarised, cell with vacuum): 5.5 min on 16 vCPUs (AMD EPYC).", "r²SCAN+U single point with band energies (40 atoms, 3×3×3 k-mesh, bands at 1 k-point, spin-polarised): 48 s on 4 vCPUs (Intel Xeon).", "HSE06 single point with band energies (40 atoms, 3×3×3 k-mesh, bands at 2 k-points, spin-polarised): 6.3 min on 32 vCPUs (Intel Xeon).", "PBEsol+U single point (40 atoms, 8 k-points, spin-polarised): 26 s on 4 vCPUs (AMD EPYC).", "PBEsol+U search for the lowest filling of the orbitals (40 atoms, 8 k-points, spin-polarised, light settings): 14 min on 4 vCPUs (AMD EPYC).", "PBEsol+U single point (40 atoms, 8 k-points, spin-polarised): 26 s on 4 vCPUs (AMD EPYC).", "HSE06 single point with band energies (40 atoms, 3×3×3 k-mesh, bands at 2 k-points, spin-polarised): 1.7 min on 32 vCPUs (Intel Xeon).", "HSE06 single point (80 atoms, 4 k-points, spin-polarised, cell with vacuum): 2.0 h on 32 vCPUs (AMD EPYC).", "r²SCAN+U relaxation in a fixed cell, with its SCF unconverged (80 atoms, 6 k-points, spin-polarised, cell with vacuum): 14 min on 16 vCPUs (AMD EPYC).", "r²SCAN+U relaxation in a fixed cell (80 atoms, 6 k-points, spin-polarised, cell with vacuum, 12 steps): 2.5 h on 32 vCPUs (Intel Xeon).", "Together these used 257 vCPU-hours.", "These runs were for 4 cuts of its faces together."]}}